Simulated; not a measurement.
{"formula": "PdTl2", "space_group": "I4/mcm", "property": "optical response and colour of a metal", "method": {"name": "r²SCAN", "program": "dft", "known_error": "In our tests on 21 metals, its reflectance near 633 nm missed the measured one by 4 percentage points in the median, but by 19 to 28 in copper, TiN and AuAl₂, and in an earlier test by 38 in VN."}, "notes": ["The spectrum is that of independent particles, without local fields or spin–orbit coupling. The free electrons' damping isn't calculated, but taken as 0.1 eV. The transitions between bands are smeared by 0.1 eV, and their lifetimes, which would smooth peaks and dips, are left out.", "A reflectance is a flat surface's at normal incidence, and the colour is that of its mirror reflection in daylight. They and ε are means over polarisations. The film is free-standing and has that mean ε, and the sunlight is AM1.5G. The sphere is far smaller than the wavelength, and a value for a range is a mean over photon energy.", "The lowest plasmon is taken as the first energy at which ε₁ rises through zero with an ε₂ under 2, or under 5 if that zero is sharp. The strongest peak of energy loss can lie far higher. Over 8 eV ε₁ often grazes zero, so the plasmon can be many eV wide, and another zero could have counted. Its energy hasn't been tested against measurement."], "caution": "The crystal's structure or ground state is in some doubt; see the notes after the results.", "structure": {"cell": {"a": 6.791, "c": 5.865}, "sites": [["Pd", "4a", 0, 0, 0.25], ["Tl", "8h", 0.1671, 0.6671, 0]], "relaxed_in": "r²SCAN", "starting_structure": "a measured one from the Crystallography Open Database"}, "values": {"unscreened_plasma_energy_of_free_electrons_eV": 5.13, "least_unscreened_plasma_energy_over_polarisations_eV": 4.41, "polarisation_of_plasmon_and_onset": "across c", "lowest_plasmon_eV": 11.1, "interband_onset_eV": null, "reflectance_percent": {"450 nm": 59, "550 nm": 68, "633 nm": 74, "650 nm": 75}, "permittivity_at_633_nm": {"ε1": -17, "ε2": 17}, "interband_ε2": {"0.5 eV": 67, "0.75 eV": 75, "1 eV": 65, "1.25 eV": 47, "1.5 eV": 37, "2 eV": 16, "3 eV": 11, "5 eV": 4.5}, "plasmonic_quality_−ε1/ε2_at_633_nm": 1.0, "colour_CIELAB": {"L*": 86, "a*": 2, "b*": 8, "C*": 9}, "sunlight_absorbed_by_an_opaque_piece_percent": 29, "daylight_through_a_10_nm_film_percent": 27, "width_of_hyperbolic_range_eV": 0.0, "absorption_of_a_small_sphere_in_water_um2_per_um3": {"400 to 700 nm": 17, "700 to 1350 nm": 2.8}, "mean_interband_ε2_from_800_to_2500_nm": 59}, "ground_state": {"method": "r²SCAN", "program": "dft", "energy_above_hull_meV_per_atom": 5, "magnetic_order": "none"}, "notes_on_the_results": {"notes": ["The free electrons' plasma energy is 5.13 eV (5.5 across c and 4.4 along c). The plasmon is given for light polarised across c, where the crystal conducts best. With the transitions between bands, the lowest plasmon lies at 11.10 eV, where that polarisation's ε₁ rises through zero and ε₂, with the free electrons' part, is 0.85.", "Up to 8 eV, the mean ε₂ of the transitions between bands has a local peak of 82 at 0.8 eV. For light polarised across c, the ε₂ of the transitions between bands is already over 1 at 0.3 eV, the lowest energy that is looked at, so no onset is given. A clear window, in which it stays under 1 just above the plasmon, is looked for only where the plasmon lies under 5 eV.", "At 633 nm, depending on the polarisation, it reflects 77% across c and 68% along c, a contrast of 9 points.", "The absorption of a small sphere of it in water has no strong, clear peak between 0.5 and 5 eV, but rises to 118 μm² per μm³ by 5 eV. The sphere's plasmon needs ε₁ near −3.5 and a small ε₂.", "From 2.62 eV to 2.72 eV, ε₁ is negative for one polarisation and positive for another. But to count as hyperbolic it has to be larger in size than ε₂ in both, and no such range is 0.05 eV wide. Within that stretch it comes nearest at 2.68 eV, where ε is −8.7 + 10i across c and 0.17 + 13i along c.", "The remaining notes are on the crystal's structure and ground state.", "Learned potentials relaxed some other structures of this formula and put them higher, and DFT didn't calculate them, so one may still be lower."]}, "run_times": {"this_property": ["r²SCAN single point with independent-particle optics (6 atoms, 8×8×8 k-mesh, 49 empty bands): 5.1 min on 4 vCPUs (AMD EPYC)."]}}